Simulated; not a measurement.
{"formula": "Sr2Pb", "space_group": "Pnma", "property": "large polarons", "method": {"name": "r²SCAN, by Fröhlich's model and Feynman's solution of it, from the band masses, the Born charges and the vibrations at Γ", "program": "dft", "known_error": "In our tests on six simple semiconductors and halides, the electrons' coupling lay within 20% of the value that follows from measurements in five (listed by Devreese, arXiv:cond-mat/0004497) and was half of it in CuCl (whose measured phonon we took from memory), and holes, edges of d or f bands and compounds of Pb, Bi or Po weren't tested."}, "notes": ["Spin–orbit coupling is left out. Where an edge is made of the levels of Pb, other than s levels, it can change that carrier's mass severalfold, and the other values change with the mass.", "Masses are in electron masses, at the polar phonons' energy from each band edge, and α is the Fröhlich coupling. The model leaves out short-range forces, which can trap a carrier whatever its α.", "The remaining notes are on the crystal's structure and ground state.", "The ground state's two gaps alone don't show whether spin–orbit coupling has inverted the bands.", "Without spin–orbit coupling, the gap in r²SCAN of a compound of Pb, Bi or Po can be far wider than the real one, as it is in PbTe and Bi₂Te₃.", "With spin–orbit coupling a gap in r²SCAN is usually too narrow, unless the bands are inverted, so it needn't be nearer the real one than the gap without."], "caution": "Some of these results are doubtful; see the notes after them.", "values": {"electron_frohlich_coupling": 0.238, "electron_polaron_binding_meV": 2.9, "electron_polaron_mass_m_e": 0.073, "hole_frohlich_coupling": 0.495, "hole_polaron_binding_meV": 6.1, "hole_polaron_mass_m_e": 0.19, "mean_longitudinal_polar_phonon_meV": 12}, "structure": {"cell": {"a": 8.518, "b": 5.429, "c": 10.152}, "sites": [["Sr", "4c", 0.0198, 0.25, 0.1797], ["Sr", "4c", 0.1548, 0.25, 0.575], ["Pb", "4c", 0.2517, 0.25, 0.895]], "relaxed_in": "r²SCAN", "starting_structure": "a measured one from the Crystallography Open Database"}, "ground_state": {"method": "r²SCAN", "program": "dft", "energy_above_hull_meV_per_atom": 0, "magnetic_order": "none"}, "notes_on_the_results": {"notes": ["ε∞ is 15.41 and ε₀ is 25.3, and 1/ε∞ − 1/ε₀, as a mean over directions, is 0.0253. The longitudinal polar modes that screen most lie between 10 and 15 meV.", "Electrons, at Γ: the conductivity mass is 0.070, and α uses ⟨√m⟩² = 0.077. Summed over the polar modes, α is 0.24, and with a mean phonon of 12 meV the length √(ħ/2mω) is 63.9 Å. The polaron is bound by 2.9 meV, and its mass is 0.073.", "Holes, at Γ: the conductivity mass is 0.16, and α uses ⟨√m⟩² = 0.32. Summed over the polar modes, α is 0.50, and with a mean phonon of 12 meV the length √(ħ/2mω) is 31.0 Å. The polaron is bound by 6.1 meV, and its mass is 0.19. With the band's anisotropy, the coupling adds to the polaron's mass, to first order, as α = 0.91 would in a round band. By direction and band, the masses run from about 0.045 to 2.1 or more, so one mass stands for them only roughly.", "Each band within 0.12 eV of an edge is calculated out to 0.4 Å⁻¹ from it, and interpolated smoothly between the calculated directions. The conductivity mass is from the carriers' mean squared speed in those bands, by Boltzmann's weights. Their kT is set to two fifths of the phonons' energy, so that a parabolic band's current would be carried at that energy.", "For the coupling and the range of masses, a band is taken as a parabola in each direction, which understates α and the polaron's mass where it flattens further out. Where it doesn't reach the phonons' energy, the parabola is fitted where it comes nearest to that, and is rough. In the coupling, a split-off band counts by its Boltzmann factor at 300 K, or is left out if it's over 0.04 eV away and flat in some direction. A polaron's mass is the conductivity mass times the factor that Feynman's whole solution gives for the ellipsoid that best fits its band.", "With so narrow a calculated gap, ε∞ and a light band's mass can be far off, and the polarons' values with them.", "Spin–orbit coupling may invert the bands, and these values, which leave it out, could then be far off."]}, "run_times": {"this_property": ["r²SCAN DFPT Γ-point phonons, permittivity and Born charges with their ground state (12 atoms, 90 k-points, further k-points of its own for the field's response): 2.6 min on 16 vCPUs (AMD EPYC).", "r²SCAN single point with band energies (12 atoms, 54 k-points, bands at 56 k-points): 13 s on 16 vCPUs (AMD EPYC).", "Together these used 46 vCPU-minutes."]}}